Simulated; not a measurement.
{"formula": "Pb4Zn2Si3O11(SO4)", "space_group": "P2_1", "property": "band gap under pressure", "method": {"name": "r²SCAN, from cells of slightly less and more volume with the shape and atoms relaxed, at 0 K", "program": "dft", "known_error": "In our tests of r²SCAN on nine mostly stiff crystals without moments, the gap's dE/d ln V was on average 1.0 eV from the measured one and its dE/dP 7 meV per GPa, though a soft crystal's error per GPa can be many times that."}, "notes": ["The slopes leave out spin–orbit coupling, which can change them.", "The remaining notes are on the crystal's structure and ground state.", "The gap in r²SCAN is typically 20 to 30% too narrow, by our tests.", "With spin–orbit coupling a gap in r²SCAN is usually too narrow, so it needn't be nearer the real one than the gap without."], "caution": "Some of these results are doubtful; see the notes after them.", "structure": {"cell": {"a": 11.342, "b": 5.259, "c": 12.631, "beta": 108.06}, "sites": [["Pb", "2a", 0.0434, 0, 0.386], ["Pb", "2a", 0.2335, 0.3416, 0.9378], ["Pb", "2a", 0.3161, 0.47, 0.6285], ["Pb", "2a", 0.3483, 0.4561, 0.2832], ["Zn", "2a", 0.1398, 0.9343, 0.1127], ["Zn", "2a", 0.4199, 0.9618, 0.8534], ["Si", "2a", 0.0148, 0.4361, 0.1551], ["Si", "2a", 0.1386, 0.0122, 0.6837], ["Si", "2a", 0.4232, 0.9726, 0.1244], ["S", "2a", 0.3525, 0.9422, 0.468], ["O", "2a", 0.0216, 0.0449, 0.7355], ["O", "2a", 0.0288, 0.1318, 0.1688], ["O", "2a", 0.097, 0.1861, 0.5718], ["O", "2a", 0.1008, 0.0239, 0.9527], ["O", "2a", 0.1426, 0.5759, 0.1531], ["O", "2a", 0.1552, 0.7158, 0.6605], ["O", "2a", 0.2608, 0.1399, 0.7734], ["O", "2a", 0.2631, 0.7261, 0.4299], ["O", "2a", 0.283, 0.1829, 0.4304], ["O", "2a", 0.3072, 0.0866, 0.1616], ["O", "2a", 0.3872, 0.0405, 0.9919], ["O", "2a", 0.3962, 0.9358, 0.5921], ["O", "2a", 0.4383, 0.6691, 0.1495], ["O", "2a", 0.4487, 0.6234, 0.8102], ["O", "2a", 0.4542, 0.9185, 0.4203]], "relaxed_in": "r²SCAN", "starting_structure": "a measured one from the Crystallography Open Database"}, "values": {"gap_slope_with_pressure_meV_per_GPa": null, "gap_slope_with_log_volume_eV": null, "least_direct_gap_slope_with_log_volume_eV": null, "hydrostatic_bulk_modulus_GPa": 53.8}, "ground_state": {"method": "r²SCAN", "program": "dft", "energy_above_hull_meV_per_atom": 0, "band_gap_eV": 3.97, "band_gap_with_spin_orbit_eV": 3.6, "magnetic_order": "none"}, "notes_on_the_results": {"notes": ["With 2% less and more volume (steps of 0.02 in ln V), and the shape and atoms relaxed, the pressure changes by +1.10 and −1.05 GPa, which is a bulk modulus of 53.8 GPa. Each 1% of volume changes a by 0.31%, b by 0.46% and c by 0.24%, and the angles too.", "The r²SCAN gap changes by +18 meV when squeezed and by −5 meV when stretched. Those make no single slope. The squeezed side alone gives a dE/d ln V of −0.90 eV and the stretched side −0.24, and neither counts as a result.", "The least direct gap changes by +23 meV when squeezed and by −9 meV when stretched. Those make no single slope. The squeezed side alone gives a dE/d ln V of −1.14 eV and the stretched side −0.47, and neither counts as a result.", "The remaining notes are on the crystal's structure and ground state.", "The ground state's band edges weren't searched for again with spin–orbit coupling, so its gap with that may be too wide."]}, "run_times": {"this_property": ["r²SCAN relaxation in a fixed cell, 7 runs (50 atoms, 60 k-points): from 51 s (1 step) to 3.1 min (8 steps) on 16 vCPUs, summing to 15 min.", "r²SCAN single point with band energies, 3 runs (50 atoms, 16 k-points, bands at 50 k-points): 36 to 61 s each on 16 vCPUs (Intel Xeon), summing to 2.3 min.", "Together these used 4.6 vCPU-hours."]}}